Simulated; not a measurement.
{"formula": "Ba12Ga7O", "space_group": "R-3", "property": "magnetic ground state among collinear orders", "method": {"name": "r²SCAN", "program": "dft", "known_error": "On metals with no moment on V to Ni or in an f shell in our tests, it told rightly whether a magnet has a net moment or is an antiferromagnet in 4 of 7, gave moments to 7 of 18 that have no magnetic order, and made weak magnets' moments several times too large. Its competing phases and elements may have used any of our builds. Put on one zero, their energies agreed within 0.13 meV per atom in nine of ten, but about one magnetic run in fifty ended in another state."}, "notes": ["The moments are spins alone, and a site's is that within a sphere whose radius is about 0.4 of its atom's shortest bond.", "A label such as Ba1 counts that element's sites, in the structure's order.", "The polarisation is averaged over about 0.1 eV.", "r²SCAN can give a metal moments that are too large, or that the real one lacks, and can choose the wrong order."], "caution": "Some of these results are doubtful; see the notes after them.", "structure": {"cell": {"a": 16.418, "c": 10.04}, "sites": [["Ba", "18f", 0.0224, 0.8753, 0.6631], ["Ba", "18f", 0.0292, 0.7695, 0.0634], ["Ga", "3a", 0, 0, 0], ["Ga", "18f", 0.0242, 0.5623, 0.0832], ["O", "3b", 0, 0, 0.5]], "relaxed_in": "r²SCAN", "starting_structure": "a calculated one from the Alexandria database"}, "values": {"magnetic_order": "ferromagnetic", "kind_of_order_is_decided_in_this_method": false, "net_moment_μB_per_formula_unit": 0.97, "magnetisation_T": 0.014, "site_moments_μB": {"Ba1": 0.02, "Ba2": [0.12, 0.01, -0.06], "Ga1": -0.26, "Ga2": [0.09, 0.03, -0.03]}, "spin_polarisation_at_fermi_level_percent": 31, "list_of_orders": [{"order": "parallel spins (0.1 μB on Ga)", "energy_meV_per_magnetic_atom": 0}, {"order": "spins opposed in none of the Ga1–Ga1 pairs at 10.03 Å and 2/3 at 10.06 Å", "energy_meV_per_magnetic_atom": 250}, {"order": "spins opposed in all of the Ga1–Ga1 pairs at 10.03 Å and all at 10.06 Å (0.4 μB on Ga)", "energy_meV_per_magnetic_atom": 398}, {"order": "no moments", "energy_meV_per_magnetic_atom": 438}]}, "ground_state": {"method": "r²SCAN", "program": "dft", "energy_above_hull_meV_per_atom": 76}, "notes_on_the_results": {"notes": ["A rougher run with slight opposed spins ended close enough in energy to parallel spins that those may not be the lowest, so the kind of order isn't decided.", "By their coarse meshes of k-points, the list's energies can be several meV off.", "This is the lowest state found from six collinear starts. The list's distances and energies, per magnetic atom, are from rougher runs with fewer k-points, on the structure relaxed from parallel spins. Most of the moment lies outside the spheres of the atoms that count as magnetic, so these energies aren't couplings between those atoms' spins. One rougher run, whose opposed spins are slight within the atomic spheres, ended 47 meV per magnetic atom above parallel spins, and isn't counted among the other states. So parallel spins may lead by less or not at all. The atoms that count as magnetic here are 1/7 of the Ga.", "In its magnetic order, a distortion strains the crystal by up to 0.4% and shifts atoms by up to 0.08 Å, which is averaged out in the structure that is given."]}}